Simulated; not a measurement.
{"formula": "KAg2SnF8", "space_group": "P2/m", "property": "Bader charges", "method": {"name": "r²SCAN, with Bader's analysis of the density", "program": "our DFT code", "known_error": "In our tests on over 100 crystals, our DFT code's and VASP's mean charges of an element differed by 0.01 e in the median, and by about 0.3 e at most, in perchlorates, where our DFT code's match a calculation with all the electrons."}, "notes": ["Sites are numbered by element in the order of the structure's list, and are given only where an element's atoms differ by 0.05 e or more.", "A Bader charge is not an oxidation state: in a salt it's usually smaller, and in an alloy it also counts how the atoms share the space.", "Our own script averages the atoms' charges, and gives any maximum of the density on a bond between two like atoms of a non-metal or metalloid to those atoms.", "The values leave out spin–orbit coupling.", "The remaining notes are on the crystal's structure and ground state.", "r²SCAN can choose the wrong magnetic order, or give one to a crystal that really has none."], "caution": "The crystal's structure or ground state is in some doubt; see the notes after the results.", "structure": {"cell": {"a": 4.713, "b": 7.443, "c": 5.321, "beta": 96.01}, "sites": [["K", "1a", 0, 0, 0], ["Ag", "2l", 0.5, 0.2415, 0.5], ["Sn", "1b", 0, 0.5, 0], ["F", "2m", 0.4946, 0, 0.2658], ["F", "2n", 0.3607, 0.5, 0.2376], ["F", "4o", 0.1295, 0.3083, 0.7849]], "relaxed_in": "r²SCAN", "starting_structure": "a calculated one from the Alexandria database"}, "values": {"mean_charges_e": {"K": 0.9, "Ag": 1.05, "Sn": 2.83, "F": -0.73}, "charges_of_unlike_sites_e": {"F1": -0.66, "F2": -0.74, "F3": -0.75}, "mean_basin_volumes_Å3": {"K": 18.5, "Ag": 18.7, "Sn": 9.3, "F": 14.7}}, "ground_state": {"method": "r²SCAN", "program": "our DFT code", "energy_above_hull_meV_per_atom": 54, "magnetic_order": "antiferromagnetic"}, "notes_on_the_results": {"notes": ["The remaining notes are on the crystal's structure and ground state.", "Where a spin is spread over several atoms, as here, the gap in r²SCAN was typically about half of HSE06's in our tests."]}, "run_times": {"this_property": ["Our DFT code, r²SCAN single point with Bader charges (24 atoms, 120 k-points, spin-polarised): 50 s on 16 vCPUs (Intel Xeon)."]}}